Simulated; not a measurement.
{"material": "amorphous Al₆₃Mg₂₁Zr₁₆ oxide", "nominal_atomic_percent": {"Al": 25.45, "Mg": 8.48, "O": 59.6, "Zr": 6.46}, "how_its_cells_were_made": "The learned potential PET-MAD-S 1.6 cooled 6 melts of about 102 atoms (starting temperature 3000 to 3700 K) at 67 to 81 K/ps, with its pressure corrected to DFT's, to 45% of their starting temperature, and then to 300 K in a few ps. VASP, in r²SCAN+rVV10 without spin, then relaxed each glass's atoms and volume at 0 K. Springs kept the hot anions from pairing. So fast a quench leaves more disorder than a real glass has, and the composition may really crystallise or unmix.", "cell": "Number 6 of 6. One cell's values scatter about the glass's.", "atoms_in_the_cell": {"Al": 26, "Mg": 9, "O": 60, "Zr": 6}, "structure": {"method": "A learned potential's quench, last relaxed in r²SCAN+rVV10 by our DFT code.", "cubic_cell_side_angstrom": 10.268, "positions_angstrom": {"Al": [[0.36, 3.96, 7.33], [3.76, 10.11, 0.1], [6.4, 3.27, 8.01], [8.1, 5.48, 7.98], [8.48, 2.55, 5.52], [1.96, 2.47, 1.92], [7.18, 0.65, 7.03], [0.29, 7.15, 7.95], [8.05, 6.48, 0.55], [7.96, 8.1, 6.37], [5.16, 2.38, 5.57], [9.79, 1.36, 3.15], [1.6, 8.04, 0.16], [6.58, 3.78, 0.87], [2.01, 2.58, 4.93], [6.86, 1.71, 2.87], [6.15, 8.64, 8.89], [2.49, 5.06, 0.21], [4.58, 6.88, 0.33], [3.45, 7.19, 7.98], [3.52, 4.34, 6.92], [8.71, 8.3, 3.34], [6.39, 5.96, 2.86], [3.81, 2.97, 9.38], [6.23, 8.95, 4.45], [8.96, 5.47, 4.87]], "Mg": [[9.7, 4.13, 1.76], [8.83, 8.96, 9.27], [6.24, 8.76, 1.67], [1.27, 9.52, 2.86], [1.24, 0.87, 9.03], [3.61, 7.4, 2.81], [4.06, 4.53, 3.29], [2.65, 7.66, 5.52], [6.23, 0.88, 10.2]], "O": [[2.35, 0.79, 2.41], [1.47, 9.11, 4.74], [6.32, 5.01, 7.54], [9.64, 8.44, 7.07], [2.34, 6.42, 4.01], [2.11, 9.65, 10.09], [3.96, 6.06, 6.68], [4.71, 0.86, 1.23], [9.42, 3.95, 5.96], [0.14, 7.82, 9.55], [2.81, 3.26, 0.63], [8.15, 4.66, 0.74], [9.62, 9.89, 2.89], [3.42, 1.48, 5.27], [0.13, 2.29, 1.71], [4.59, 2.78, 7.47], [1.59, 0.4, 7.15], [2.75, 6.86, 9.71], [1.89, 3.67, 6.37], [5.42, 2.16, 3.78], [1.81, 7.14, 7.22], [7.35, 2.11, 1.16], [0.95, 5.2, 1.11], [3.72, 5.72, 1.39], [7.09, 9.27, 0.03], [5.07, 7.27, 8.93], [9.93, 4.71, 3.54], [6.16, 7.83, 5.85], [7.33, 9.22, 7.68], [10.02, 5.48, 7.99], [8.16, 6.31, 6.37], [0.36, 2.77, 8.66], [6.31, 6.62, 1.08], [0.55, 1.58, 4.6], [9.6, 0.46, 9.45], [3.06, 4.47, 8.75], [9.06, 7.24, 1.8], [3.68, 8.74, 7.03], [5.87, 4.28, 2.31], [4.94, 6.27, 3.8], [3.18, 1.35, 9.11], [6.85, 2.71, 6.21], [4.97, 9.99, 8.99], [4.5, 4.06, 5.34], [1.7, 7.93, 1.91], [6.96, 7.79, 3.21], [4.38, 9.0, 3.97], [2.45, 3.31, 3.39], [7.94, 6.88, 9.11], [7.32, 5.27, 4.24], [8.09, 9.17, 4.95], [8.82, 1.06, 6.42], [5.63, 0.53, 6.13], [4.35, 8.5, 1.09], [7.11, 1.54, 8.58], [8.11, 3.76, 8.52], [6.4, 10.26, 3.06], [9.66, 7.1, 4.32], [5.56, 3.32, 9.77], [8.31, 2.12, 3.78]], "Zr": [[4.2, 0.59, 3.27], [0.22, 10.0, 5.94], [0.74, 6.32, 2.91], [8.93, 2.25, 9.6], [5.86, 5.84, 5.73], [3.74, 0.37, 7.24]]}}, "density": {"method": "The volume that VASP's r²SCAN+rVV10 gave after the learned potential's quench.", "known_error": "It was 4% from the measured density (root mean square) in 45 oxide glasses and dense films.", "g_per_cm3": 3.72}, "thermal_conductivity": {"method": "Calculated by the harmonic theory of Allen and Feldman, in r²SCAN+rVV10 without spin, by our plane-wave PAW DFT code. That relaxed the cell's atoms again at its volume, to 0.003 eV/Å, and found its force constants by perturbation theory, at 500 eV and Γ. They were interpolated to 4×4×4 wavevectors, with the long-ranged forces of the Born charges. A mode's diffusivity sums its couplings to the others by the heat flux, and we gave that sum's delta function a Gaussian's standard deviation of 1.4 meV, which is four spacings of the lower half of the modes. The modes have Bose–Einstein statistics, and the structure is frozen at every temperature. Anharmonicity, the long free paths of sound waves, any electrons' heat and a film's interfaces are left out.", "known_error": "It usually reads low, and it failed its check on films. For about 55 bulk oxide glasses at room temperature, it gave a median 0.8 of the measured value, and 0.65 to 1.1 for eight in ten. About a quarter of those were measured as diffusivities, which we multiplied by our own heat capacities. For 19 oxide and nitride films the median was 0.8 too, but that range was 0.5 to 1.6, and it predicted the changes between one laboratory's films no better than assuming none. In–Zn and In–Ga–Zn oxides read 0.45 to 0.75, and no oxide of Hf or Zr could be checked. Other temperatures are nearly unchecked, and the cold values can be much lower still, as Si₃N₄'s was at 100 K.", "at_300_k_w_per_m_k": 1.34, "along_x_y_and_z_at_300_k_w_per_m_k": [1.41, 1.26, 1.36], "by_temperature_w_per_m_k": {"100 K": 0.51, "150 K": 0.812, "200 K": 1.05, "250 K": 1.22, "300 K": 1.34, "400 K": 1.5, "500 K": 1.59, "600 K": 1.65}}, "dielectric_response": {"method": "Perturbation theory in r²SCAN+rVV10 by our DFT code, on a shifted 2×2×2 mesh, with the ions' part from the harmonic modes at Γ. One soft mode can dominate that part in a cell.", "known_error": "These weren't themselves checked against measurements. In 356 oxide cells both constants were a median 2% above those of a method in VASP, whose static constant erred by about 25% against measured oxides. That one was 1.6 to 1.8 times too high for five of nine films with much La or Zr, and only 0.4 to 0.6 of the four highest measured constants, those of Nb₂O₅, SrTa₂O₆, LaLuO₃ and a bismuth borate.", "electronic_dielectric_constant": 3.2, "static_dielectric_constant": 10.7, "mean_born_charges_e": {"Al": 2.82, "Mg": 2.06, "O": -1.98, "Zr": 4.51}}, "run_times": ["r²SCAN+rVV10 relaxation, perturbation theory with a field and Allen–Feldman sums in our DFT code (101 atoms): 409 s on 16 vCPUs (AMD EPYC)."]}